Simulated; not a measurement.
{"material": "amorphous Ga₀.₈Y₀.₂O₁.₅ on 4H-SiC", "family": "amorphous insulators on GaN and silicon carbide", "design": {"channel": "4H-SiC", "host": "Ga", "guest": "Y", "share": 0.2, "nitrogen": 0}, "what": "one periodic stack of amorphous Ga₀.₈Y₀.₂O₁.₅ and 4H-SiC(0001), with two interfaces", "formula": "Ga35Y9C120H24O78Si120", "method": "Quenched from the melt with the learned potential PET-MAD, and partly relaxed in r²SCAN with the channel's inner planes held. The barriers use this stack's line-up, HSE06 edges for the channel, and dielectric-dependent PBE0 edges for the vibrating glass. The channel is two mirrored halves, whose backs are capped with hydrogen and face each other across a gap.", "check_against_measurements": {"summary": "Barriers for holes were compared with 18 photoemission values from three groups, mostly of simple oxides on GaN. A change of insulator within one group's values was 0.63 eV off, against 1.03 eV for predicting no change, but among the metal oxides alone it was hardly better than predicting no change. Barriers for electrons failed the same check (1.6 eV off, no better than no change), and oxynitrides, the interface's own dipole and the other properties are unchecked.", "properties": {"barrier for holes": {"bar": "missed, with an error in a change of 0.63 eV, where 0.5 was allowed and predicting no change gives 1.03", "least_change_taken_as_resolved": "0.65 eV"}}, "failed": {"barrier for electrons": "an error in a change of 1.63 eV, against a bar of 0.50 and 1.60 for predicting no change"}}, "known_limit": "Against 12 measured cases on GaN and SiC, ten of this method's conduction edges were within about 0.8 eV, as often high as low. MgO's was about 3 eV too low, and that of an oxide of Al and Ti 1.5 eV too high. So a change in the barrier for electrons between insulators was no better than predicting none.", "caveats": ["By our own rule, a cell is partly crystallised if its cations' strongest Bragg peak is over half a perfect crystal's. Glassy ones have 0.15 to 0.4 of it, and some lie between.", "The hybrid's gaps of these glasses can miss those of real films by about 2 eV either way. Silica's is 9.9 eV against a measured 8.9 (Afanas'ev and Stesmans, 2000), and MgO's barriers on GaN are 2.3 eV for holes and 0.1 for electrons, against a measured 1.2 and 2.8 (Supardan and colleagues, 2019)."], "quench_ps": 14.1, "partly_crystallised": false, "strongest_bragg_peak_of_the_cations": 0.339, "barriers_ev": {"electrons": -0.197, "holes": 1.967}, "r2scan_gap_at_one_k_point_ev": 2.46, "largest_force_left_ev_angstrom": 0.052, "structure_from_learned_potential": {"lattice_angstrom": [[9.228, 5.328, 0.0], [-9.228, 5.328, 0.0], [0.0, 0.0, 44.87]], "sites_fractional": [["Si", 0.9969, 0.4999, 0.6101], ["Si", 0.1647, 0.8316, 0.6099], ["Si", 0.9969, 0.0001, 0.6102], ["Si", 0.1607, 0.3299, 0.6122], ["Si", 0.3297, 0.663, 0.6107], ["Si", 0.3297, 0.1631, 0.6128], ["Si", 0.4926, 0.4959, 0.613], ["Si", 0.6644, 0.8321, 0.6113], ["Si", 0.4961, 0.0005, 0.612], ["Si", 0.6642, 0.3324, 0.6105], ["Si", 0.8288, 0.6649, 0.6101], ["Si", 0.8273, 0.1628, 0.6093], ["C", 0.1646, 0.6651, 0.5964], ["C", 0.3303, 0.9991, 0.597], ["C", 0.1654, 0.1664, 0.5977], ["C", 0.3286, 0.4961, 0.5975], ["C", 0.4969, 0.8327, 0.598], ["C", 0.4959, 0.3314, 0.5982], ["C", 0.6604, 0.6625, 0.5975], ["C", 0.8301, 0.9978, 0.5958], ["C", 0.662, 0.1651, 0.5966], ["C", 0.8303, 0.4989, 0.5964], ["C", 0.9972, 0.8322, 0.597], ["C", 0.9968, 0.332, 0.5971], ["Si", 0.1665, 0.6664, 0.5545], ["Si", 0.333, 0.0002, 0.5549], ["Si", 0.1668, 0.1669, 0.5552], ["Si", 0.3326, 0.499, 0.5551], ["Si", 0.4995, 0.8335, 0.5553], ["Si", 0.499, 0.3331, 0.5554], ["Si", 0.665, 0.6655, 0.5551], ["Si", 0.8327, 0.9994, 0.5544], ["Si", 0.6655, 0.1662, 0.5546], ["Si", 0.8327, 0.4997, 0.5545], ["Si", 0.9995, 0.8333, 0.5547], ["Si", 0.9999, 0.3332, 0.5548], ["C", 0.1667, 0.5, 0.5407], ["C", 0.3333, 0.8333, 0.5407], ["C", 0.1667, 1.0, 0.5407], ["C", 0.3333, 0.3333, 0.5407], ["C", 0.5, 0.6667, 0.5407], ["C", 0.5, 0.1667, 0.5407], ["C", 0.6667, 0.5, 0.5407], ["C", 0.8333, 0.8333, 0.5407], ["C", 0.6667, 1.0, 0.5407], ["C", 0.8333, 0.3333, 0.5407], ["C", 0.0, 0.6667, 0.5407], ["C", 0.0, 0.1667, 0.5407], ["Si", 0.1667, 0.5, 0.4985], ["Si", 0.3333, 0.8333, 0.4985], ["Si", 0.1667, 1.0, 0.4985], ["Si", 0.3333, 0.3333, 0.4985], ["Si", 0.5, 0.6667, 0.4985], ["Si", 0.5, 0.1667, 0.4985], ["Si", 0.6667, 0.5, 0.4985], ["Si", 0.8333, 0.8333, 0.4985], ["Si", 0.6667, 1.0, 0.4985], ["Si", 0.8333, 0.3333, 0.4985], ["Si", 0.0, 0.6667, 0.4985], ["Si", 0.0, 0.1667, 0.4985], ["C", 0.1667, 0.6667, 0.4845], ["C", 0.3333, 0.0, 0.4845], ["C", 0.1667, 0.1667, 0.4845], ["C", 0.3333, 0.5, 0.4845], ["C", 0.5, 0.8333, 0.4845], ["C", 0.5, 0.3333, 0.4845], ["C", 0.6667, 0.6667, 0.4845], ["C", 0.8333, 0.0, 0.4845], ["C", 0.6667, 0.1667, 0.4845], ["C", 0.8333, 0.5, 0.4845], ["C", 0.0, 0.8333, 0.4845], ["C", 0.0, 0.3333, 0.4845], ["Si", 0.1667, 0.6667, 0.4424], ["Si", 0.3333, 0.0, 0.4424], ["Si", 0.1667, 0.1667, 0.4424], ["Si", 0.3333, 0.5, 0.4424], ["Si", 0.5, 0.8333, 0.4424], ["Si", 0.5, 0.3333, 0.4424], ["Si", 0.6667, 0.6667, 0.4424], ["Si", 0.8333, 0.0, 0.4424], ["Si", 0.6667, 0.1667, 0.4424], ["Si", 0.8333, 0.5, 0.4424], ["Si", 0.0, 0.8333, 0.4424], ["Si", 0.0, 0.3333, 0.4424], ["C", 1.0, 0.5, 0.4285], ["C", 0.1667, 0.8333, 0.4285], ["C", 0.0, 0.0, 0.4285], ["C", 0.1667, 0.3333, 0.4285], ["C", 0.3333, 0.6667, 0.4285], ["C", 0.3333, 0.1667, 0.4285], ["C", 0.5, 0.5, 0.4285], ["C", 0.6667, 0.8333, 0.4285], ["C", 0.5, 1.0, 0.4285], ["C", 0.6667, 0.3333, 0.4285], ["C", 0.8333, 0.6667, 0.4285], ["C", 0.8333, 0.1667, 0.4285], ["Si", 1.0, 0.5, 0.3863], ["Si", 0.1667, 0.8333, 0.3863], ["Si", 0.0, 0.0, 0.3863], ["Si", 0.1667, 0.3333, 0.3863], ["Si", 0.3333, 0.6667, 0.3863], ["Si", 0.3333, 0.1667, 0.3863], ["Si", 0.5, 0.5, 0.3863], ["Si", 0.6667, 0.8333, 0.3863], ["Si", 0.5, 1.0, 0.3863], ["Si", 0.6667, 0.3333, 0.3863], ["Si", 0.8333, 0.6667, 0.3863], ["Si", 0.8333, 0.1667, 0.3863], ["C", 0.1667, 0.6667, 0.3722], ["C", 0.3333, 0.0, 0.3722], ["C", 0.1667, 0.1667, 0.3722], ["C", 0.3333, 0.5, 0.3722], ["C", 0.5, 0.8333, 0.3722], ["C", 0.5, 0.3333, 0.3722], ["C", 0.6667, 0.6667, 0.3722], ["C", 0.8333, 0.0, 0.3722], ["C", 0.6667, 0.1667, 0.3722], ["C", 0.8333, 0.5, 0.3722], ["C", 0.0, 0.8333, 0.3722], ["C", 0.0, 0.3333, 0.3722], ["H", 0.1667, 0.6667, 0.3484], ["H", 0.3333, 0.0, 0.3484], ["H", 0.1667, 0.1667, 0.3484], ["H", 0.3333, 0.5, 0.3484], ["H", 0.5, 0.8333, 0.3484], ["H", 0.5, 0.3333, 0.3484], ["H", 0.6667, 0.6667, 0.3484], ["H", 0.8333, 0.0, 0.3484], ["H", 0.6667, 0.1667, 0.3484], ["H", 0.8333, 0.5, 0.3484], ["H", 0.0, 0.8333, 0.3484], ["H", 0.0, 0.3333, 0.3484], ["Si", 0.002, 0.5048, 0.9982], ["Si", 0.1642, 0.8362, 0.9967], ["Si", 0.0025, 0.0082, 0.0007], ["Si", 0.1662, 0.3393, 0.0017], ["Si", 0.334, 0.6732, 1.0], ["Si", 0.3326, 0.1709, 0.001], ["Si", 0.4985, 0.5, 0.0012], ["Si", 0.6674, 0.8375, 0.9999], ["Si", 0.5002, 0.0073, 0.001], ["Si", 0.6696, 0.3374, 0.0005], ["Si", 0.8329, 0.6735, 0.9979], ["Si", 0.8351, 0.172, 0.0007], ["C", 0.166, 0.6708, 0.0128], ["C", 0.3309, 0.0018, 0.0133], ["C", 0.1687, 0.1732, 0.015], ["C", 0.3342, 0.5058, 0.0141], ["C", 0.5009, 0.8395, 0.0138], ["C", 0.5022, 0.3353, 0.0147], ["C", 0.666, 0.6693, 0.0135], ["C", 0.8333, 0.0036, 0.0142], ["C", 0.6676, 0.1709, 0.0143], ["C", 0.8352, 0.5057, 0.0124], ["C", 0.0002, 0.8376, 0.0128], ["C", 0.0002, 0.3392, 0.0145], ["Si", 0.1661, 0.6673, 0.0554], ["Si", 0.3322, 0.9996, 0.0558], ["Si", 0.167, 0.1675, 0.0566], ["Si", 0.3334, 0.5012, 0.0563], ["Si", 0.5001, 0.8344, 0.0562], ["Si", 0.5007, 0.3335, 0.0565], ["Si", 0.667, 0.6673, 0.0559], ["Si", 0.8332, 0.0004, 0.0562], ["Si", 0.6668, 0.1673, 0.0564], ["Si", 0.8339, 0.5013, 0.0555], ["Si", 0.0001, 0.8337, 0.0554], ["Si", 0.0, 0.3347, 0.0563], ["C", 0.1667, 0.5, 0.07], ["C", 0.3333, 0.8333, 0.07], ["C", 0.1667, 1.0, 0.07], ["C", 0.3333, 0.3333, 0.07], ["C", 0.5, 0.6667, 0.07], ["C", 0.5, 0.1667, 0.07], ["C", 0.6667, 0.5, 0.07], ["C", 0.8333, 0.8333, 0.07], ["C", 0.6667, 1.0, 0.07], ["C", 0.8333, 0.3333, 0.07], ["C", 0.0, 0.6667, 0.07], ["C", 0.0, 0.1667, 0.07], ["Si", 0.1667, 0.5, 0.1122], ["Si", 0.3333, 0.8333, 0.1122], ["Si", 0.1667, 1.0, 0.1122], ["Si", 0.3333, 0.3333, 0.1122], ["Si", 0.5, 0.6667, 0.1122], ["Si", 0.5, 0.1667, 0.1122], ["Si", 0.6667, 0.5, 0.1122], ["Si", 0.8333, 0.8333, 0.1122], ["Si", 0.6667, 1.0, 0.1122], ["Si", 0.8333, 0.3333, 0.1122], ["Si", 0.0, 0.6667, 0.1122], ["Si", 0.0, 0.1667, 0.1122], ["C", 0.1667, 0.6667, 0.1263], ["C", 0.3333, 0.0, 0.1263], ["C", 0.1667, 0.1667, 0.1263], ["C", 0.3333, 0.5, 0.1263], ["C", 0.5, 0.8333, 0.1263], ["C", 0.5, 0.3333, 0.1263], ["C", 0.6667, 0.6667, 0.1263], ["C", 0.8333, 0.0, 0.1263], ["C", 0.6667, 0.1667, 0.1263], ["C", 0.8333, 0.5, 0.1263], ["C", 0.0, 0.8333, 0.1263], ["C", 0.0, 0.3333, 0.1263], ["Si", 0.1667, 0.6667, 0.1684], ["Si", 0.3333, 0.0, 0.1684], ["Si", 0.1667, 0.1667, 0.1684], ["Si", 0.3333, 0.5, 0.1684], ["Si", 0.5, 0.8333, 0.1684], ["Si", 0.5, 0.3333, 0.1684], ["Si", 0.6667, 0.6667, 0.1684], ["Si", 0.8333, 0.0, 0.1684], ["Si", 0.6667, 0.1667, 0.1684], ["Si", 0.8333, 0.5, 0.1684], ["Si", 0.0, 0.8333, 0.1684], ["Si", 0.0, 0.3333, 0.1684], ["C", 1.0, 0.5, 0.1823], ["C", 0.1667, 0.8333, 0.1823], ["C", 0.0, 0.0, 0.1823], ["C", 0.1667, 0.3333, 0.1823], ["C", 0.3333, 0.6667, 0.1823], ["C", 0.3333, 0.1667, 0.1823], ["C", 0.5, 0.5, 0.1823], ["C", 0.6667, 0.8333, 0.1823], ["C", 0.5, 1.0, 0.1823], ["C", 0.6667, 0.3333, 0.1823], ["C", 0.8333, 0.6667, 0.1823], ["C", 0.8333, 0.1667, 0.1823], ["Si", 1.0, 0.5, 0.2245], ["Si", 0.1667, 0.8333, 0.2245], ["Si", 0.0, 0.0, 0.2245], ["Si", 0.1667, 0.3333, 0.2245], ["Si", 0.3333, 0.6667, 0.2245], ["Si", 0.3333, 0.1667, 0.2245], ["Si", 0.5, 0.5, 0.2245], ["Si", 0.6667, 0.8333, 0.2245], ["Si", 0.5, 1.0, 0.2245], ["Si", 0.6667, 0.3333, 0.2245], ["Si", 0.8333, 0.6667, 0.2245], ["Si", 0.8333, 0.1667, 0.2245], ["C", 0.1667, 0.6667, 0.2385], ["C", 0.3333, 0.0, 0.2385], ["C", 0.1667, 0.1667, 0.2385], ["C", 0.3333, 0.5, 0.2385], ["C", 0.5, 0.8333, 0.2385], ["C", 0.5, 0.3333, 0.2385], ["C", 0.6667, 0.6667, 0.2385], ["C", 0.8333, 0.0, 0.2385], ["C", 0.6667, 0.1667, 0.2385], ["C", 0.8333, 0.5, 0.2385], ["C", 0.0, 0.8333, 0.2385], ["C", 0.0, 0.3333, 0.2385], ["H", 0.1667, 0.6667, 0.2624], ["H", 0.3333, 0.0, 0.2624], ["H", 0.1667, 0.1667, 0.2624], ["H", 0.3333, 0.5, 0.2624], ["H", 0.5, 0.8333, 0.2624], ["H", 0.5, 0.3333, 0.2624], ["H", 0.6667, 0.6667, 0.2624], ["H", 0.8333, 0.0, 0.2624], ["H", 0.6667, 0.1667, 0.2624], ["H", 0.8333, 0.5, 0.2624], ["H", 0.0, 0.8333, 0.2624], ["H", 0.0, 0.3333, 0.2624], ["O", 0.8207, 0.1584, 0.6456], ["Y", 0.4819, 0.3258, 0.7806], ["O", 0.3167, 0.8282, 0.694], ["Ga", 0.9806, 0.1916, 0.6698], ["O", 0.1754, 0.2295, 0.9178], ["O", 0.8049, 0.4729, 0.9097], ["Y", 0.4768, 0.338, 0.6883], ["Ga", 0.9932, 0.1761, 0.941], ["O", 0.3888, 0.4683, 0.7779], ["Ga", 0.7869, 0.9817, 0.7291], ["Y", 0.6682, 0.1597, 0.6823], ["O", 0.0102, 0.0284, 0.9649], ["Ga", 0.7285, 0.125, 0.8268], ["Ga", 0.2889, 0.4558, 0.7424], ["O", 0.0037, 0.5066, 0.961], ["O", 0.6803, 0.5353, 0.8585], ["O", 0.497, 0.2681, 0.9111], ["Ga", 0.8499, 0.3705, 0.9368], ["Y", 0.9063, 0.7339, 0.7932], ["Ga", 0.3656, 0.5523, 0.8769], ["O", 0.3312, 0.1535, 0.6496], ["O", 0.0567, 0.7492, 0.9002], ["O", 0.8959, 0.8259, 0.8429], ["Ga", 0.8818, 0.6263, 0.8796], ["O", 0.7878, 0.7228, 0.8995], ["Ga", 0.758, 0.9269, 0.7867], ["O", 0.3424, 0.6913, 0.9633], ["O", 0.5022, 0.6648, 0.7013], ["O", 0.672, 0.8323, 0.6473], ["Y", 0.6496, 0.5394, 0.9269], ["O", 0.6513, 0.8059, 0.751], ["Ga", 0.1851, 0.7079, 0.8441], ["O", 0.884, 0.0153, 0.9153], ["Ga", 0.1045, 0.125, 0.7694], ["O", 0.8251, 0.68, 0.9615], ["O", 0.8287, 0.6659, 0.6469], ["O", 0.1042, 0.2987, 0.758], ["O", 0.6182, 0.2485, 0.758], ["O", 0.927, 0.2849, 0.9132], ["O", 0.6985, 0.2686, 0.8457], ["O", 0.1708, 0.0539, 0.8645], ["O", 0.1443, 0.9395, 0.7049], ["O", 0.8151, 0.7557, 0.7011], ["O", 0.564, 0.455, 0.734], ["O", 0.3331, 0.6592, 0.749], ["Y", 0.5249, 0.3052, 0.8625], ["Ga", 0.6537, 0.6562, 0.7269], ["Ga", 0.9366, 0.2985, 0.7694], ["O", 0.7956, 0.1128, 0.7581], ["Y", 0.4554, 0.6841, 0.792], ["O", 0.4872, 0.479, 0.9651], ["Ga", 0.8313, 0.8598, 0.6678], ["O", 0.8447, 0.1876, 0.9646], ["Ga", 0.0066, 0.4592, 0.7113], ["O", 0.3394, 0.1795, 0.9644], ["O", 0.9962, 0.5162, 0.6469], ["O", 0.9254, 0.9592, 0.7612], ["O", 0.0062, 0.1816, 0.8626], ["O", 0.3071, 0.3792, 0.7061], ["O", 0.3147, 0.6467, 0.6473], ["O", 0.4939, 0.0155, 0.6484], ["Ga", 0.3205, 0.3746, 0.9401], ["Ga", 0.5126, 0.8485, 0.9465], ["O", 0.9909, 0.0053, 0.6467], ["O", 0.4695, 0.4824, 0.65], ["Ga", 0.3402, 0.5213, 0.6758], ["O", 0.2813, 0.1602, 0.755], ["O", 0.4364, 0.1229, 0.7018], ["O", 0.5034, 0.0166, 0.9629], ["O", 0.6705, 0.3281, 0.9625], ["Ga", 0.9884, 0.0262, 0.8391], ["O", 0.6747, 0.3428, 0.6474], ["Ga", 0.5876, 0.0623, 0.7598], ["O", 0.3454, 0.3826, 0.8609], ["Ga", 0.4356, 0.7852, 0.7164], ["O", 0.15, 0.325, 0.6494], ["O", 0.2255, 0.6076, 0.877], ["O", 0.1894, 0.5386, 0.6967], ["Y", 0.9717, 0.8674, 0.928], ["O", 0.8463, 0.0433, 0.8183], ["O", 0.1237, 0.0845, 0.8084], ["Ga", 0.8278, 0.4291, 0.8236], ["O", 0.9948, 0.6233, 0.6961], ["O", 0.7236, 0.3952, 0.6998], ["O", 0.9306, 0.4452, 0.7487], ["O", 0.4345, 0.8431, 0.9111], ["O", 0.1631, 0.3421, 0.965], ["Ga", 0.9867, 0.768, 0.7209], ["O", 0.6593, 0.838, 0.9634], ["Ga", 0.4912, 0.8774, 0.8713], ["Ga", 0.2313, 0.7909, 0.7801], ["O", 0.4272, 0.5303, 0.9142], ["O", 0.1492, 0.8395, 0.8143], ["O", 0.8862, 0.306, 0.8075], ["O", 0.8204, 0.6454, 0.7469], ["O", 0.4217, 0.1891, 0.8211], ["O", 0.5991, 0.982, 0.7197], ["O", 0.6802, 0.0301, 0.8665], ["Ga", 0.7445, 0.4407, 0.7424], ["O", 0.3796, 0.9497, 0.7591], ["O", 0.7457, 0.4927, 0.796], ["O", 0.5203, 0.7178, 0.8574], ["O", 0.0868, 0.787, 0.7578], ["O", 0.1563, 0.8315, 0.9603], ["Ga", 0.8501, 0.1226, 0.8883], ["O", 0.3469, 0.8942, 0.8537], ["O", 0.5961, 0.9735, 0.7971], ["O", 0.2524, 0.6697, 0.8075], ["O", 0.8784, 0.0245, 0.6938], ["O", 0.6815, 0.7379, 0.8059], ["O", 0.9691, 0.5907, 0.8452], ["Ga", 0.3128, 0.9858, 0.6717], ["Ga", 0.2916, 0.0199, 0.7325], ["Ga", 0.4894, 0.1757, 0.9448], ["O", 0.9077, 0.2786, 0.6963], ["Ga", 0.6972, 0.7149, 0.849], ["O", 0.1743, 0.8289, 0.6468], ["Ga", 0.2508, 0.0257, 0.8297], ["Ga", 0.1867, 0.2262, 0.8772], ["Y", 0.185, 0.6854, 0.9243], ["Ga", 0.1736, 0.6751, 0.6707], ["Ga", 0.8354, 0.5168, 0.6676]]}, "structure_after_r2scan": {"lattice_angstrom": [[9.228, 5.328, 0.0], [-9.228, 5.328, 0.0], [0.0, 0.0, 44.87]], "sites_fractional": [["Si", 0.9987, 0.4983, 0.6098], ["Si", 0.1669, 0.8299, 0.6101], ["Si", 0.9986, 0.9986, 0.61], ["Si", 0.1623, 0.3281, 0.6119], ["Si", 0.3316, 0.6612, 0.6105], ["Si", 0.3315, 0.1613, 0.6127], ["Si", 0.4941, 0.4941, 0.6126], ["Si", 0.6667, 0.8305, 0.6113], ["Si", 0.4989, 0.9991, 0.6117], ["Si", 0.6655, 0.3315, 0.6107], ["Si", 0.8308, 0.6633, 0.61], ["Si", 0.8294, 0.1617, 0.6093], ["C", 0.1663, 0.6638, 0.5964], ["C", 0.3321, 0.9975, 0.597], ["C", 0.1669, 0.1647, 0.5976], ["C", 0.3301, 0.4947, 0.5973], ["C", 0.4989, 0.8312, 0.5981], ["C", 0.4974, 0.3299, 0.5981], ["C", 0.6624, 0.6612, 0.5974], ["C", 0.8318, 0.9968, 0.5958], ["C", 0.6641, 0.1646, 0.5967], ["C", 0.8317, 0.4975, 0.5964], ["C", 0.9992, 0.8309, 0.5971], ["C", 0.9982, 0.3308, 0.597], ["Si", 0.1668, 0.6663, 0.5545], ["Si", 0.3333, 0.9999, 0.5549], ["Si", 0.1671, 0.1666, 0.5551], ["Si", 0.3327, 0.4986, 0.555], ["Si", 0.4999, 0.8332, 0.5553], ["Si", 0.4992, 0.3327, 0.5554], ["Si", 0.6653, 0.6652, 0.5551], ["Si", 0.8329, 0.9992, 0.5544], ["Si", 0.6659, 0.1662, 0.5547], ["Si", 0.8328, 0.4994, 0.5545], ["Si", 0.9999, 0.8331, 0.5547], ["Si", 0.0001, 0.333, 0.5548], ["C", 0.1667, 0.5, 0.5407], ["C", 0.3333, 0.8333, 0.5407], ["C", 0.1667, 1.0, 0.5407], ["C", 0.3333, 0.3333, 0.5407], ["C", 0.5, 0.6667, 0.5407], ["C", 0.5, 0.1667, 0.5407], ["C", 0.6667, 0.5, 0.5407], ["C", 0.8333, 0.8333, 0.5407], ["C", 0.6667, 1.0, 0.5407], ["C", 0.8333, 0.3333, 0.5407], ["C", 0.0, 0.6667, 0.5407], ["C", 0.0, 0.1667, 0.5407], ["Si", 0.1667, 0.5, 0.4985], ["Si", 0.3333, 0.8333, 0.4985], ["Si", 0.1667, 1.0, 0.4985], ["Si", 0.3333, 0.3333, 0.4985], ["Si", 0.5, 0.6667, 0.4985], ["Si", 0.5, 0.1667, 0.4985], ["Si", 0.6667, 0.5, 0.4985], ["Si", 0.8333, 0.8333, 0.4985], ["Si", 0.6667, 1.0, 0.4985], ["Si", 0.8333, 0.3333, 0.4985], ["Si", 0.0, 0.6667, 0.4985], ["Si", 0.0, 0.1667, 0.4985], ["C", 0.1667, 0.6667, 0.4845], ["C", 0.3333, 0.0, 0.4845], ["C", 0.1667, 0.1667, 0.4845], ["C", 0.3333, 0.5, 0.4845], ["C", 0.5, 0.8333, 0.4845], ["C", 0.5, 0.3333, 0.4845], ["C", 0.6667, 0.6667, 0.4845], ["C", 0.8333, 0.0, 0.4845], ["C", 0.6667, 0.1667, 0.4845], ["C", 0.8333, 0.5, 0.4845], ["C", 0.0, 0.8333, 0.4845], ["C", 0.0, 0.3333, 0.4845], ["Si", 0.1667, 0.6667, 0.4424], ["Si", 0.3333, 0.0, 0.4424], ["Si", 0.1667, 0.1667, 0.4424], ["Si", 0.3333, 0.5, 0.4424], ["Si", 0.5, 0.8333, 0.4424], ["Si", 0.5, 0.3333, 0.4424], ["Si", 0.6667, 0.6667, 0.4424], ["Si", 0.8333, 0.0, 0.4424], ["Si", 0.6667, 0.1667, 0.4424], ["Si", 0.8333, 0.5, 0.4424], ["Si", 0.0, 0.8333, 0.4424], ["Si", 0.0, 0.3333, 0.4424], ["C", 1.0, 0.5, 0.4285], ["C", 0.1667, 0.8333, 0.4285], ["C", 0.0, 0.0, 0.4285], ["C", 0.1667, 0.3333, 0.4285], ["C", 0.3333, 0.6667, 0.4285], ["C", 0.3333, 0.1667, 0.4285], ["C", 0.5, 0.5, 0.4285], ["C", 0.6667, 0.8333, 0.4285], ["C", 0.5, 1.0, 0.4285], ["C", 0.6667, 0.3333, 0.4285], ["C", 0.8333, 0.6667, 0.4285], ["C", 0.8333, 0.1667, 0.4285], ["Si", 1.0, 0.5, 0.3863], ["Si", 0.1667, 0.8333, 0.3863], ["Si", 0.0, 0.0, 0.3863], ["Si", 0.1667, 0.3333, 0.3863], ["Si", 0.3333, 0.6667, 0.3863], ["Si", 0.3333, 0.1667, 0.3863], ["Si", 0.5, 0.5, 0.3863], ["Si", 0.6667, 0.8333, 0.3863], ["Si", 0.5, 1.0, 0.3863], ["Si", 0.6667, 0.3333, 0.3863], ["Si", 0.8333, 0.6667, 0.3863], ["Si", 0.8333, 0.1667, 0.3863], ["C", 0.1667, 0.6667, 0.3722], ["C", 0.3333, 0.0, 0.3722], ["C", 0.1667, 0.1667, 0.3722], ["C", 0.3333, 0.5, 0.3722], ["C", 0.5, 0.8333, 0.3722], ["C", 0.5, 0.3333, 0.3722], ["C", 0.6667, 0.6667, 0.3722], ["C", 0.8333, 0.0, 0.3722], ["C", 0.6667, 0.1667, 0.3722], ["C", 0.8333, 0.5, 0.3722], ["C", 0.0, 0.8333, 0.3722], ["C", 0.0, 0.3333, 0.3722], ["H", 0.1667, 0.6667, 0.3484], ["H", 0.3333, 0.0, 0.3484], ["H", 0.1667, 0.1667, 0.3484], ["H", 0.3333, 0.5, 0.3484], ["H", 0.5, 0.8333, 0.3484], ["H", 0.5, 0.3333, 0.3484], ["H", 0.6667, 0.6667, 0.3484], ["H", 0.8333, 0.0, 0.3484], ["H", 0.6667, 0.1667, 0.3484], ["H", 0.8333, 0.5, 0.3484], ["H", 0.0, 0.8333, 0.3484], ["H", 0.0, 0.3333, 0.3484], ["Si", 0.0032, 0.5028, 0.9982], ["Si", 0.165, 0.8339, 0.9966], ["Si", 0.003, 0.0052, 0.0006], ["Si", 0.167, 0.3366, 0.0012], ["Si", 0.3349, 0.6709, 1.0], ["Si", 0.3339, 0.17, 0.001], ["Si", 0.5, 0.4988, 0.0012], ["Si", 0.6686, 0.836, 1.0], ["Si", 0.5009, 0.0048, 0.001], ["Si", 0.6698, 0.3356, 0.0005], ["Si", 0.8332, 0.6705, 0.998], ["Si", 0.8359, 0.1704, 0.0002], ["C", 0.1671, 0.6691, 0.0127], ["C", 0.3318, 0.0005, 0.013], ["C", 0.1691, 0.1709, 0.0148], ["C", 0.3346, 0.5036, 0.0139], ["C", 0.5016, 0.8375, 0.0139], ["C", 0.5029, 0.3339, 0.0149], ["C", 0.667, 0.6681, 0.0135], ["C", 0.8344, 0.0027, 0.014], ["C", 0.6684, 0.1691, 0.0141], ["C", 0.836, 0.5037, 0.0124], ["C", 0.0008, 0.8354, 0.0127], ["C", 0.0011, 0.3371, 0.0142], ["Si", 0.1662, 0.6669, 0.0554], ["Si", 0.3323, 0.9994, 0.0557], ["Si", 0.1671, 0.1673, 0.0564], ["Si", 0.3333, 0.5007, 0.0561], ["Si", 0.5002, 0.8341, 0.0561], ["Si", 0.5008, 0.3332, 0.0565], ["Si", 0.6671, 0.667, 0.0558], ["Si", 0.8334, 0.0003, 0.056], ["Si", 0.667, 0.167, 0.0563], ["Si", 0.834, 0.5009, 0.0554], ["Si", 0.0002, 0.8332, 0.0553], ["Si", 0.0002, 0.3342, 0.0561], ["C", 0.1667, 0.5, 0.07], ["C", 0.3333, 0.8333, 0.07], ["C", 0.1667, 1.0, 0.07], ["C", 0.3333, 0.3333, 0.07], ["C", 0.5, 0.6667, 0.07], ["C", 0.5, 0.1667, 0.07], ["C", 0.6667, 0.5, 0.07], ["C", 0.8333, 0.8333, 0.07], ["C", 0.6667, 1.0, 0.07], ["C", 0.8333, 0.3333, 0.07], ["C", 0.0, 0.6667, 0.07], ["C", 0.0, 0.1667, 0.07], ["Si", 0.1667, 0.5, 0.1122], ["Si", 0.3333, 0.8333, 0.1122], ["Si", 0.1667, 1.0, 0.1122], ["Si", 0.3333, 0.3333, 0.1122], ["Si", 0.5, 0.6667, 0.1122], ["Si", 0.5, 0.1667, 0.1122], ["Si", 0.6667, 0.5, 0.1122], ["Si", 0.8333, 0.8333, 0.1122], ["Si", 0.6667, 1.0, 0.1122], ["Si", 0.8333, 0.3333, 0.1122], ["Si", 0.0, 0.6667, 0.1122], ["Si", 0.0, 0.1667, 0.1122], ["C", 0.1667, 0.6667, 0.1263], ["C", 0.3333, 0.0, 0.1263], ["C", 0.1667, 0.1667, 0.1263], ["C", 0.3333, 0.5, 0.1263], ["C", 0.5, 0.8333, 0.1263], ["C", 0.5, 0.3333, 0.1263], ["C", 0.6667, 0.6667, 0.1263], ["C", 0.8333, 0.0, 0.1263], ["C", 0.6667, 0.1667, 0.1263], ["C", 0.8333, 0.5, 0.1263], ["C", 0.0, 0.8333, 0.1263], ["C", 0.0, 0.3333, 0.1263], ["Si", 0.1667, 0.6667, 0.1684], ["Si", 0.3333, 0.0, 0.1684], ["Si", 0.1667, 0.1667, 0.1684], ["Si", 0.3333, 0.5, 0.1684], ["Si", 0.5, 0.8333, 0.1684], ["Si", 0.5, 0.3333, 0.1684], ["Si", 0.6667, 0.6667, 0.1684], ["Si", 0.8333, 0.0, 0.1684], ["Si", 0.6667, 0.1667, 0.1684], ["Si", 0.8333, 0.5, 0.1684], ["Si", 0.0, 0.8333, 0.1684], ["Si", 0.0, 0.3333, 0.1684], ["C", 1.0, 0.5, 0.1823], ["C", 0.1667, 0.8333, 0.1823], ["C", 0.0, 0.0, 0.1823], ["C", 0.1667, 0.3333, 0.1823], ["C", 0.3333, 0.6667, 0.1823], ["C", 0.3333, 0.1667, 0.1823], ["C", 0.5, 0.5, 0.1823], ["C", 0.6667, 0.8333, 0.1823], ["C", 0.5, 1.0, 0.1823], ["C", 0.6667, 0.3333, 0.1823], ["C", 0.8333, 0.6667, 0.1823], ["C", 0.8333, 0.1667, 0.1823], ["Si", 1.0, 0.5, 0.2245], ["Si", 0.1667, 0.8333, 0.2245], ["Si", 0.0, 0.0, 0.2245], ["Si", 0.1667, 0.3333, 0.2245], ["Si", 0.3333, 0.6667, 0.2245], ["Si", 0.3333, 0.1667, 0.2245], ["Si", 0.5, 0.5, 0.2245], ["Si", 0.6667, 0.8333, 0.2245], ["Si", 0.5, 1.0, 0.2245], ["Si", 0.6667, 0.3333, 0.2245], ["Si", 0.8333, 0.6667, 0.2245], ["Si", 0.8333, 0.1667, 0.2245], ["C", 0.1667, 0.6667, 0.2385], ["C", 0.3333, 0.0, 0.2385], ["C", 0.1667, 0.1667, 0.2385], ["C", 0.3333, 0.5, 0.2385], ["C", 0.5, 0.8333, 0.2385], ["C", 0.5, 0.3333, 0.2385], ["C", 0.6667, 0.6667, 0.2385], ["C", 0.8333, 0.0, 0.2385], ["C", 0.6667, 0.1667, 0.2385], ["C", 0.8333, 0.5, 0.2385], ["C", 0.0, 0.8333, 0.2385], ["C", 0.0, 0.3333, 0.2385], ["H", 0.1667, 0.6667, 0.2624], ["H", 0.3333, 0.0, 0.2624], ["H", 0.1667, 0.1667, 0.2624], ["H", 0.3333, 0.5, 0.2624], ["H", 0.5, 0.8333, 0.2624], ["H", 0.5, 0.3333, 0.2624], ["H", 0.6667, 0.6667, 0.2624], ["H", 0.8333, 0.0, 0.2624], ["H", 0.6667, 0.1667, 0.2624], ["H", 0.8333, 0.5, 0.2624], ["H", 0.0, 0.8333, 0.2624], ["H", 0.0, 0.3333, 0.2624], ["O", 0.8248, 0.1558, 0.6456], ["Y", 0.4908, 0.3121, 0.7807], ["O", 0.3256, 0.8233, 0.6939], ["Ga", 0.9846, 0.1785, 0.6691], ["O", 0.1819, 0.2173, 0.9177], ["O", 0.8093, 0.4563, 0.9099], ["Y", 0.4869, 0.3332, 0.6872], ["Ga", 0.9993, 0.167, 0.9404], ["O", 0.402, 0.458, 0.7776], ["Ga", 0.7954, 0.9705, 0.7293], ["Y", 0.6774, 0.1533, 0.6827], ["O", 0.0111, 0.0206, 0.9647], ["Ga", 0.7398, 0.1117, 0.8262], ["Ga", 0.2996, 0.444, 0.7426], ["O", 0.0074, 0.5019, 0.961], ["O", 0.6933, 0.5215, 0.8571], ["O", 0.5009, 0.2627, 0.9113], ["Ga", 0.8575, 0.3564, 0.9374], ["Y", 0.9157, 0.7188, 0.7941], ["Ga", 0.3741, 0.5405, 0.8772], ["O", 0.3355, 0.1501, 0.6495], ["O", 0.0597, 0.7367, 0.9003], ["O", 0.9072, 0.8148, 0.8436], ["Ga", 0.8878, 0.6085, 0.8798], ["O", 0.7894, 0.7062, 0.8989], ["Ga", 0.7689, 0.9125, 0.787], ["O", 0.3449, 0.6886, 0.9633], ["O", 0.5116, 0.6587, 0.7007], ["O", 0.6762, 0.829, 0.6472], ["Y", 0.6537, 0.5248, 0.9277], ["O", 0.6601, 0.7948, 0.7513], ["Ga", 0.1954, 0.6945, 0.8439], ["O", 0.8906, 0.0048, 0.9147], ["Ga", 0.1152, 0.1116, 0.7695], ["O", 0.8259, 0.6733, 0.9615], ["O", 0.8329, 0.6636, 0.647], ["O", 0.1163, 0.2866, 0.7585], ["O", 0.6258, 0.2359, 0.7572], ["O", 0.9383, 0.2765, 0.9125], ["O", 0.7066, 0.254, 0.8451], ["O", 0.1866, 0.0451, 0.8645], ["O", 0.1506, 0.9311, 0.7062], ["O", 0.8213, 0.7446, 0.701], ["O", 0.5736, 0.4448, 0.7336], ["O", 0.3438, 0.6475, 0.7489], ["Y", 0.5349, 0.293, 0.8625], ["Ga", 0.6618, 0.6458, 0.7271], ["Ga", 0.9481, 0.2872, 0.7689], ["O", 0.8056, 0.1036, 0.7576], ["Y", 0.467, 0.6724, 0.792], ["O", 0.4919, 0.4774, 0.9652], ["Ga", 0.8332, 0.8482, 0.6676], ["O", 0.8463, 0.1857, 0.9637], ["Ga", 0.0136, 0.4504, 0.7107], ["O", 0.3433, 0.1806, 0.9642], ["O", 0.9993, 0.5139, 0.6466], ["O", 0.935, 0.9483, 0.7608], ["O", 0.0201, 0.1705, 0.8622], ["O", 0.3169, 0.3735, 0.7057], ["O", 0.3176, 0.6427, 0.6471], ["O", 0.5001, 0.014, 0.6483], ["Ga", 0.3253, 0.3603, 0.9409], ["Ga", 0.5151, 0.845, 0.9466], ["O", 0.9926, 0.0012, 0.6466], ["O", 0.4721, 0.4777, 0.6495], ["Ga", 0.3465, 0.5163, 0.6756], ["O", 0.2928, 0.15, 0.7551], ["O", 0.4444, 0.1171, 0.7013], ["O", 0.5043, 0.0122, 0.9628], ["O", 0.6706, 0.3253, 0.9627], ["Ga", 0.002, 0.0143, 0.839], ["O", 0.676, 0.3423, 0.6477], ["Ga", 0.598, 0.0511, 0.7596], ["O", 0.3562, 0.3728, 0.8604], ["Ga", 0.4424, 0.7758, 0.7162], ["O", 0.1521, 0.3201, 0.649], ["O", 0.2359, 0.5983, 0.8772], ["O", 0.197, 0.5338, 0.6962], ["Y", 0.9731, 0.8548, 0.9282], ["O", 0.8604, 0.0326, 0.8179], ["O", 0.1343, 0.0655, 0.808], ["Ga", 0.8379, 0.4149, 0.8236], ["O", 0.0028, 0.6172, 0.6964], ["O", 0.736, 0.3876, 0.7001], ["O", 0.9404, 0.4334, 0.7484], ["O", 0.4414, 0.8385, 0.9108], ["O", 0.1651, 0.3355, 0.9644], ["Ga", 0.9945, 0.7598, 0.7218], ["O", 0.6627, 0.8382, 0.9635], ["Ga", 0.5023, 0.8662, 0.8714], ["Ga", 0.2414, 0.7787, 0.7801], ["O", 0.4313, 0.5152, 0.9144], ["O", 0.1583, 0.824, 0.8147], ["O", 0.8953, 0.2926, 0.8068], ["O", 0.8286, 0.6364, 0.7474], ["O", 0.4324, 0.1766, 0.8211], ["O", 0.6063, 0.9714, 0.7197], ["O", 0.6917, 0.0178, 0.8661], ["Ga", 0.755, 0.4314, 0.743], ["O", 0.3887, 0.9379, 0.7589], ["O", 0.7582, 0.4778, 0.795], ["O", 0.5313, 0.7064, 0.8584], ["O", 0.0925, 0.7683, 0.7586], ["O", 0.1579, 0.8271, 0.9601], ["Ga", 0.863, 0.1145, 0.8873], ["O", 0.3588, 0.8827, 0.853], ["O", 0.608, 0.9616, 0.7968], ["O", 0.2645, 0.6578, 0.8073], ["O", 0.8792, 0.0118, 0.6935], ["O", 0.6919, 0.7259, 0.8067], ["O", 0.9791, 0.5753, 0.8454], ["Ga", 0.3237, 0.9823, 0.6708], ["Ga", 0.3039, 0.0116, 0.7321], ["Ga", 0.4924, 0.1708, 0.9452], ["O", 0.9183, 0.2684, 0.6965], ["Ga", 0.7093, 0.7042, 0.8506], ["O", 0.1798, 0.826, 0.647], ["Ga", 0.2644, 0.0101, 0.8302], ["Ga", 0.1999, 0.2156, 0.8774], ["Y", 0.19, 0.6776, 0.9247], ["Ga", 0.1795, 0.6711, 0.6708], ["Ga", 0.8416, 0.5141, 0.6678]]}, "definitions": "The barrier for holes is the channel's valence edge less the insulator's, and that for electrons is the insulator's conduction edge less the channel's. By our own rule, the glass's valence edge passes over one filled level for every 20 anions, which in oxides usually puts it 0.2 to 0.7 eV under the highest, and with nitrogen can put it further. Its conduction edge passes over up to as many empty levels that are spread over fewer than ten atoms.", "run_times": ["r²SCAN and HSE06 on the channel's crystal (8 atoms): 8 s on 16 vCPUs (Intel Xeon).", "melt, quench and vibrations of the glass with PET-MAD, 6 runs (115 atoms): 2,628 to 3,649 s each on 4 vCPUs (AMD EPYC).", "r²SCAN relaxation of the glass in the DFT code, 6 runs (115 atoms): 201 to 495 s each on 16 vCPUs (AMD EPYC).", "levels of the glass in the DFT code, once with HSE06 and twice with dielectric-dependent PBE0, 6 runs (115 atoms): 337 to 720 s each on 16 vCPUs (AMD EPYC, Intel Xeon).", "melt and quench of the insulator on the channel with PET-MAD, 10 runs (290 atoms): 922 to 2,037 s each on 16 vCPUs (AMD EPYC, Intel Xeon).", "r²SCAN relaxation of the stack in the DFT code, 10 runs (386 atoms): 173 to 498 s each on 16 vCPUs (AMD EPYC, Intel Xeon)."]}